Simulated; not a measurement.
{"formula": "C5H4MnN2O5", "space_group": "P2_1", "property": "dielectric response", "method": {"name": "r²SCAN+rVV10 finite displacements for the vibrations and the Born charges, by forces and Berry phases, and HSE06 perturbation theory for the electronic permittivity, at 0 K, in its magnetic order", "program": "dft", "known_error": "In our tests of this method on magnetic insulators in which HSE06 gave a value, most of them with a U, the electronic permittivity was typically 5% from the measured one (12 crystals, whose mean errors reached 10%), and the static one typically 7% (15, many measured at room temperature, whose mean errors reached 21%), but no tested crystal was molecular or hydrogen-bonded or was made of layers or chains."}, "notes": ["Perturbation theory here doesn't take r²SCAN with spin, so the electronic permittivity is HSE06's, on the same structure.", "Harmonic stretches of bonds to H lie several per cent above the real ones.", "Any group that turns in the real crystal, and would add to the static permittivity, is held here in one orientation.", "The indices and the reflectance, at normal incidence, hold well below the gap and above the vibrations, and the polarisability is by Clausius and Mossotti's relation. A single permittivity is a mean over directions, and the single index and the reflectance follow from the mean electronic permittivity. The principal indices are listed lowest first, and the birefringence is their spread.", "Tensors have x along a and y in the plane of a and b, and a Born tensor is that of the atom at its site's listed position, with a row for each direction of the field. An element's sites are numbered in the structure's order.", "The listed frequencies are harmonic, at Γ and transverse, with each degenerate set given once. Stability away from Γ wasn't calculated.", "The static permittivity is for a cell that keeps its shape, so it leaves out any part from a piezoelectric strain.", "The remaining notes are on the crystal's structure and ground state.", "Without a U, the gap in r²SCAN+rVV10 of a compound with moments on an open d shell can be several times too narrow.", "r²SCAN+rVV10 can choose the wrong magnetic order, or give one to a crystal that really has none."], "values": {"static_permittivity": 4.85, "electronic_permittivity": 2.8, "ionic_permittivity": 2.05, "refractive_index": 1.67, "principal_refractive_indices": [1.511, 1.702, 1.793], "birefringence": 0.282, "reflectance_below_the_gap": 0.063, "electronic_polarisability_Å3_per_formula_unit": 15.4, "static_permittivity_tensor": [[4.87, 0, -0.37], [0, 4.45, 0], [-0.37, 0, 5.22]], "electronic_permittivity_tensor": [[3.11, 0, -0.15], [0, 2.28, 0], [-0.15, 0, 3.0]], "born_charges_e": [{"site": "Mn", "mean": 2.45, "tensor": [[2.21, -0.1, -0.22], [-0.07, 2.45, 0.13], [0.05, -0.23, 2.7]]}, {"site": "C1", "mean": 1.94, "tensor": [[2.71, -0.1, 0.12], [0.14, 0.84, -1.24], [-0.41, -0.97, 2.27]]}, {"site": "C2", "mean": 2.05, "tensor": [[2.77, 0.74, -0.52], [1.11, 0.82, 0.55], [-0.72, 0.28, 2.56]]}, {"site": "C3", "mean": -0.1, "tensor": [[-0.89, 0, -0.16], [0.15, 0.03, 0.12], [0.27, 0, 0.55]]}, {"site": "C4", "mean": -0.03, "tensor": [[0.61, 0, 0.33], [-0.08, 0.04, -0.24], [0.07, -0.31, -0.72]]}, {"site": "C5", "mean": 0.17, "tensor": [[0.39, -0.06, -0.19], [-0.09, 0.08, 0.04], [-0.02, -0.06, 0.05]]}, {"site": "O1", "mean": -1.38, "tensor": [[-1.76, 0.69, -0.35], [0.78, -1.13, 0.4], [0, 0.07, -1.24]]}, {"site": "O2", "mean": -1.44, "tensor": [[-1.43, -0.18, 0.46], [-0.29, -0.95, 0.9], [0.48, 0.66, -1.93]]}, {"site": "O3", "mean": -1.61, "tensor": [[-1.84, -0.04, -0.46], [0.21, -1.25, 0.5], [-0.46, 0.38, -1.74]]}, {"site": "O4", "mean": -1.68, "tensor": [[-2.25, -0.07, 0.97], [-0.33, -1.1, 0.22], [0.9, 0.34, -1.7]]}, {"site": "O5", "mean": -1.23, "tensor": [[-1.28, 0.26, -0.24], [0.23, -1.07, -0.11], [-0.04, -0.27, -1.34]]}, {"site": "N1", "mean": -0.72, "tensor": [[-0.63, 0.24, 0.4], [0.07, -0.49, -0.21], [-0.18, -0.13, -1.04]]}, {"site": "N2", "mean": -0.61, "tensor": [[-1.44, 0.05, 0.2], [0.15, -0.21, -0.06], [0.37, 0.12, -0.18]]}, {"site": "H1", "mean": 0.69, "tensor": [[0.88, -0.63, -0.29], [-0.41, 0.73, 0.1], [-0.31, 0.13, 0.47]]}, {"site": "H2", "mean": 0.2, "tensor": [[0.21, -0.01, 0], [0.01, 0.21, 0.03], [0.02, 0.07, 0.2]]}, {"site": "H3", "mean": 0.61, "tensor": [[0.37, 0.26, 0.21], [0.1, 0.65, 0.3], [0.1, 0.51, 0.81]]}, {"site": "H4", "mean": 0.68, "tensor": [[1.38, 0.12, -0.26], [0.06, 0.36, 0.01], [-0.1, 0.05, 0.3]]}], "infrared_active_frequencies_cm-1": [61, 66, 93, 97, 104, 104, 113, 120, 122, 146, 146, 151, 159, 168, 187, 190, 197, 210, 223, 233, 236, 237, 249, 253, 263, 272, 275, 291, 296, 320, 327, 382, 406, 418, 420, 451, 453, 534, 537, 558, 588, 599, 600, 655, 663, 664, 672, 678, 715, 740, 740, 791, 793, 801, 803, 824, 828, 845, 847, 869, 876, 914, 916, 978, 979, 1098, 1099, 1176, 1179, 1230, 1232, 1259, 1260, 1348, 1349, 1384, 1384, 1390, 1393, 1459, 1460, 1509, 1509, 1544, 1553, 1563, 1584, 1591, 1609, 1621, 1647, 3245, 3245, 3255, 3255, 3378, 3385, 3490, 3495], "permittivity_that_each_adds": [0.05, 0.0, 0.01, 0.02, 0.06, 0.02, 0.08, 0.08, 0.08, 0.06, 0.0, 0.11, 0.02, 0.1, 0.06, 0.09, 0.0, 0.01, 0.01, 0.0, 0.01, 0.02, 0.2, 0.05, 0.11, 0.02, 0.04, 0.01, 0.04, 0.08, 0.01, 0.02, 0.0, 0.0, 0.01, 0.01, 0.0, 0.02, 0.0, 0.08, 0.0, 0.0, 0.0, 0.0, 0.04, 0.0, 0.01, 0.0, 0.03, 0.0, 0.01, 0.01, 0.0, 0.02, 0.0, 0.0, 0.0, 0.0, 0.01, 0.01, 0.0, 0.0, 0.01, 0.0, 0.0, 0.01, 0.0, 0.0, 0.0, 0.0, 0.0, 0.0, 0.01, 0.0, 0.0, 0.0, 0.05, 0.0, 0.02, 0.01, 0.0, 0.0, 0.02, 0.01, 0.03, 0.01, 0.01, 0.0, 0.03, 0.0, 0.0, 0.02, 0.0, 0.0, 0.0, 0.0, 0.01, 0.01, 0.01], "other_optical_frequencies_cm-1": [], "highest_polar_longitudinal_frequency_cm-1": 3509}, "structure": {"cell": {"a": 7.035, "b": 7.152, "c": 7.728, "beta": 117.66}, "sites": [["Mn", "2a", 0.2183, -0.002, 0.3438], ["C", "2a", 0.0667, 0.3241, 0.044], ["C", "2a", 0.1184, 0.7422, 0.6193], ["C", "2a", 0.147, 0.8213, 0.9644], ["C", "2a", 0.2211, 0.7885, 0.8292], ["C", "2a", 0.4916, 0.8503, 0.1183], ["O", "2a", 0.0657, 0.1718, 0.4623], ["O", "2a", 0.0778, 0.3928, 0.8994], ["O", "2a", 0.2295, 0.2571, 0.1918], ["O", "2a", 0.231, 0.7757, 0.5328], ["O", "2a", 0.4559, 0.5325, 0.4479], ["N", "2a", 0.3177, 0.8616, 0.1418], ["N", "2a", 0.4394, 0.8099, 0.9316], ["H", "2a", 0.3552, 0.6127, 0.4688], ["H", "2a", 0.3447, 0.3654, 0.7693], ["H", "2a", 0.3747, 0.4299, 0.3621], ["H", "2a", 0.4531, 0.2929, 0.1228]], "relaxed_in": "r²SCAN+rVV10", "starting_structure": "a measured one from the Crystallography Open Database"}, "ground_state": {"method": "r²SCAN+rVV10", "program": "dft", "energy_above_hull_meV_per_atom": 126, "magnetic_order": "antiferromagnetic"}, "notes_on_the_results": {"notes": ["Light that passes straight through the layers has indices of 1.511 and 1.771, which differ by 0.261.", "For a field straight across the layers the static permittivity is 4.65. Of the 2.05 that the ions add to the mean permittivity, 0.20 comes from the vibration at 249 cm⁻¹ (kinetic energy 60% O, 19% C and 17% Mn). The lowest vibration that adds 0.1 or more is at 151 cm⁻¹ (64% O, 20% Mn and 10% C), and adds 0.11. The polar vibrations' mean frequency, weighted by what each adds and taken over inverse squares, is 196 cm⁻¹. That leaves out those under 104 cm⁻¹, which together add only 0.07.", "The lowest optical vibration's kinetic energy is 60% O, 26% C and 11% N, and the highest one's 93% H.", "For comparison, the crystal was relaxed again and calculated wholly in PBEsol, with a U of 3.9 eV on Mn, without dispersion forces. Its volume there is 5.1% larger. Its gap on the k-mesh is then 2.68 eV. That gives a mean electronic permittivity of 2.89 and a static one of 5.04, with the lowest vibration at 59 cm⁻¹. That relaxation, and any run in PBEsol with phonons or Berry phases, count in this record's times, but not in its values."]}, "run_times": {"this_property": ["r²SCAN+rVV10 finite-difference Γ-point phonons with their ground state (34 atoms, 48 k-points, spin-polarised): 73 min on 16 vCPUs (Intel Xeon).", "r²SCAN+rVV10 single point with Berry-phase polarisation, 103 runs (34 atoms, 4×4×4 k-mesh, spin-polarised): 11 to 68 s each on 16 vCPUs, summing to 52 min.", "HSE06 single point (34 atoms, 16 k-points, spin-polarised): 46 s on 16 vCPUs (AMD EPYC).", "HSE06 DFPT permittivity and Born charges with their ground state (34 atoms, 16 k-points, further k-points of its own for the field's response, spin-polarised): 9.6 min on 32 vCPUs (Intel Xeon).", "PBEsol+U single point (34 atoms, 36 k-points, spin-polarised): 19 s on 16 vCPUs (Intel Xeon).", "PBEsol+U relaxation, 3 runs (34 atoms, spin-polarised): from 28 s (36 k-points, 2 steps) to 64 s (36 k-points, 11 steps) on 16 vCPUs, summing to 2.0 min.", "PBEsol+U single point with band energies, 3 runs (34 atoms, 120 k-points, spin-polarised): from 32 s (bands at 76 k-points) to 1.9 min (bands at 107 k-points) on 16 vCPUs, summing to 3.0 min.", "PBEsol+U DFPT Γ-point phonons, permittivity and Born charges with their ground state (34 atoms, 48 k-points, further k-points of its own for the field's response, spin-polarised): 13 min on 16 vCPUs (Intel Xeon).", "Together these used 43 vCPU-hours."]}}